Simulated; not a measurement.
{"title": "A matched pair for the selective deposition of Mo: MoCl₅, with SiMe₂(NMe₂)₂ as the inhibitor, on Ru(0001) and on SiO₂", "precursor": "MoCl₅ [molybdenum pentachloride]", "inhibitor": "SiMe₂(NMe₂)₂ [bis(dimethylamino)dimethylsilane]", "co-reactant": "H₂ [hydrogen]", "series": ["Selective deposition: MoCl₅ [molybdenum pentachloride], after SiMe₂(NMe₂)₂ [bis(dimethylamino)dimethylsilane], on two surfaces. The first is each member in turn, and the second is amorphous SiO₂ with 4.1 OH per nm²", "Selective deposition: each precursor, after SiMe₂(NMe₂)₂ [bis(dimethylamino)dimethylsilane], on two surfaces. The first is bare Ru(0001), and the second is amorphous SiO₂ with 4.1 OH per nm²", "Selective deposition: MoCl₅ [molybdenum pentachloride], after each inhibitor, on two surfaces. The first is bare Ru(0001), and the second is amorphous SiO₂ with 4.1 OH per nm²"], "method": "Plane-wave PAW DFT, on periodic slabs. Learned potentials quenched any glass and proposed the poses and paths, and r²SCAN+rVV10 refined the lowest, so it gives the structures, bond lengths and charges. The other functionals' energies are single points on those structures, with hybrids only where the slab has a gap. A lower pose or path may exist, and only a few sorts of first reaction were searched. On a layer those were up to three sorts at what is left of the surface, and one attack on the inhibitor.", "known_errors": "Such calculations failed our test of whether they predict a measured selectivity. A kinetic rule, which we fixed beforehand, turned their energies into a call of growth on one surface, on the other, or with no selectivity. It was right for 22 of 50 published cases (44%), where always saying “no selectivity” is right for 25. Of the 25 selective cases it got 6 and had 3 backwards, and it called 9 of the other 25 selective. Where all the functionals agreed it was right for 19 of 38. On 24 further cases it got 11, as does that same guess. This tests the slabs, the energies and that rule together, and says nothing of any one energy's accuracy. The simpler comparisons of rates that are given here weren't tested themselves, and neither they nor the methods' agreement should be read as a forecast of whether or where a film grows. Each surface is one small, ideal patch, which is taken to stay as it is. A rate is that of the most reactive site that was found, however scarce, so a face with few such sites can seem as reactive as one with many. Steps, grain boundaries, dirt, later reactions, the precursor's decomposition in the gas and the growth of nuclei are left out, so a ratio of first steps' rates isn't a film's selectivity. This method's transition states missed our check against measurements: r²SCAN+rVV10 put 18 of 19, mostly of small molecules on silicon and metals, lower against the gas than experiments do, and was off by 0.38 eV on average (76% of their mean size, or 3.7 decades in a rate at 250 °C), and rev-vdW-DF2 by 0.30 eV (59%). A second check judged r²SCAN+rVV10's mean errors by pass marks that we fixed beforehand. Its measurements are mostly of small molecules, and its desorptions mostly of weakly bound ones, near 200 K. The 55 free-energy barriers to desorption from metals were 22% off, mostly too high, which passes, but is no better than guessing one value for all (rev-vdW-DF2 was 30% off, mostly too low, and misses). Without Au and Ag r²SCAN+rVV10's error is 32%, which would miss. The 31 on bare oxides and graphite were 18% off, which passes (rev-vdW-DF2 was 29% off, and misses). The 20 prefactors of desorption were 1.5 decades off, mostly too high, which only just passes, but is no better than guessing one value for all. The 16 free-energy barriers to a first reaction on metals were 26% off, mostly too low, which misses (rev-vdW-DF2 was 26% off, mostly too low, and misses). The 14 free-energy barriers to a layer's decomposition on metals were 51% off, mostly too high, which misses, and is no better than guessing one value for all (rev-vdW-DF2 was 50% off, and misses). The worst was four times too high, in a perfect layer that left its fragments no free site, and 3 more layers gave no value. The 10 chances that a precursor reacts at a collision were 4.2 decades off, too high in 8, which misses, and is no better than guessing one value for all (rev-vdW-DF2 was 4.0 decades off, too high in 8, and misses). About half of those references are our estimates from the dose that saturates a face, whereas the calculation is for its best site. The 12 chances that H₂ or CH₄ reacts at a collision with a metal were 1.6 decades off, too high in 12, which passes (rev-vdW-DF2 was 1.0 decades off, too high in 10, and passes). The 43 full layers' densities were 27% off, which misses. On metals the outcome was right for 42 of 43 molecules that react on heating, and 18 of 27 that leave whole, which misses. Another 5 of its slowest cases hadn't ended. No rate was checked for a precursor of Mo, Ru or Hf, on a native oxide, or for any precursor on a layer. The SiO₂ slab isn't in its lowest form. The values here count from the slab as it was prepared, unless they say otherwise.", "definitions": "Energies are electronic ones, in eV, with no zero-point term. A binding energy, a top and a reaction energy count from the surface and the molecule apart, and are negative where they lie lower. A reaction's top is its highest saddle, or what stands in for one, and its products may lie higher still. Its barrier is that top above the whole molecule's bound state, as it's given. No barrier was searched between that state and the gas or a path's start, so the desorption barrier is taken as the binding's size. A reaction's values are those of the site where its path was followed, and its product may lie lower at another. A table of the fastest reaction's rates takes each method's own fastest at each temperature. But on a layer each reaction's way in from the gas was followed too, and gives the top where it's the harder step. A layer's loss counts from the intact layer, with any co-reactant apart. It's that of one of the better-held molecules, so a weaker one may go sooner, and the last ones later. A method that has no value for it is given r²SCAN+rVV10's in the fates. Those and the uptakes are a freshly dosed layer's, before any co-reactant. A star marks what is bound to the surface, and ·H a molecule or ligand that has taken up a hydrogen.", "rates": {"about": "Rates are by transition-state theory, from each named method's energies on r²SCAN+rVV10's structures, with a value for each temperature. The spread is the range of the methods' logarithms. rev-vdW-DF2 and optB88-vdW are close kin, so their agreement shows little. Gases are ideal, with their translation, rigid rotation, symmetry number and spin. Calculated vibrations are r²SCAN+rVV10's harmonic ones, of the whole molecule and of the surface's light atoms that it engages. A small imaginary one counts as real, and any under 50 cm⁻¹ is raised to that. Vibrations from the clean face are r²SCAN+rVV10's harmonic ones for the same sort of state without the inhibitor, so they leave out any entropy that crowding takes. Estimated vibrations come from a rule of ours, which turns a gas's rigid motions into soft vibrations and is fitted to calculated ones, so their prefactors are only typical ones. On 919 calculated states, most of them outside that fit, it misses the free energy's thermal part by 12% on average (about 13-fold in a rate at 280 °C), and by far more with bulky ligands, so it's shifted to match a like calculated state where there is one. Every site is taken to cover 0.2 nm², to match the calculated one, to ignore its neighbours and to trap each molecule that strikes it while it's empty. Desorption follows from that by detailed balance. “At once” marks a constant over kT/h, about 10¹³ s⁻¹, where this theory fails and no spread is given. A reaction's rate is how fast an unreacted site is converted for good, if that were its only reaction. A product can fall back until its by-product leaves, or until a further step uses it up, which is assumed to take a second. Only the time that a site spends unreacted is counted, so a rate can exceed that step's. A layer's group that leaves as a molecule counts as lost only once it's in the gas. An H atom that splits off an arriving molecule on a metal is assumed not to return. The rate includes the wait for a molecule, so it can't exceed the collisions, and methods that all reach that limit may still differ on the barrier. Tunnelling, other conformers and a weakly bound molecule's free gliding are left out, so the spread isn't the whole error. These are single steps on an ideal face, and not rates of growth.", "celsius": [250, 400, 550], "pressures_Pa": {"precursor": 10, "inhibitor": 100, "co-reactant": 100}}, "surfaces": {"Ru(0001)": {"is": "bare Ru(0001)", "work_function_eV": {"r²SCAN+rVV10": 5.15}}, "SiO₂": {"is": "amorphous SiO₂ with 4.1 OH per nm²", "note": "This is one patch of 1.5 nm² of one glass, whose sites differ from each other and from other patches'. It has strained small rings, and hollows about 5 Å deep.", "slab's_band_edges_from_the_vacuum_eV": {"r²SCAN+rVV10": {"highest_filled": -8.15, "lowest_empty": -1.93}, "HSE06-D3(BJ)": {"highest_filled": -9.09, "lowest_empty": -1.75}}}}, "precursor_on_the_clean_surfaces": {"Ru(0001)": {"cell": "1.01 nm², 64 atoms before the gas, 3×3 k-points and 510 eV", "whole_molecule": {"held_by": "3 bonds between its Mo and the face's Ru and 6 bonds between its Cl and the face's Ru", "shortest_distances_Å": {"its Mo to the face's Ru": 2.47, "its Cl to the face's Ru": 2.39}, "its_most_stretched_bond": "Mo–Cl, by 16%", "bader_charge_of_the_bound_molecule_e": -1.02, "binding_energy_eV": {"r²SCAN+rVV10": -5.96, "rev-vdW-DF2": -5.23, "optB88-vdW": -5.1, "spread": "0.86 eV (14%)"}, "vibrations": "calculated", "desorption": {"log10_prefactor_per_second_at_400_C": 18.1, "log10_rate_constant_per_second": {"r²SCAN+rVV10": [-37.9, -25.4, -17.5], "rev-vdW-DF2": [-30.9, -19.9, -13.0], "optB88-vdW": [-29.7, -19.0, -12.2], "spread": [8.2, 6.4, 5.3]}}}, "fastest_reaction_by_r²SCAN+rVV10_at_400_C": {"equation": "MoCl₅ → MoCl₄* + Cl*", "doubts": ["Some of these results are doubtful; see the notes after them."], "sort": "scission of its Mo–Cl bond", "lengths_at_its_top_Å": {"Mo–Cl, parting": 3.09}, "bader_charge_of_the_gas's_atoms_at_its_end_e": -1.36, "barrier_eV": {"r²SCAN+rVV10": 0.14, "rev-vdW-DF2": 0.15, "optB88-vdW": 0.14, "spread": "0.01 eV (7%)"}, "top_eV": {"r²SCAN+rVV10": -5.82, "rev-vdW-DF2": -5.08, "optB88-vdW": -4.96, "spread": "0.86 eV (15%)"}, "reaction_energy_eV": {"r²SCAN+rVV10": -6.77, "rev-vdW-DF2": -5.88, "optB88-vdW": -5.75, "spread": "1.02 eV (15%)"}, "vibrations": "calculated", "log10_prefactor_per_second_at_400_C": 12.7, "notes_on_the_results": {"doubts": ["Its reaction energy is that of a lower form of the product, to which no way was calculated."]}}, "log10_rate_of_the_fastest_reaction_per_site_per_second": {"r²SCAN+rVV10": [4.1, 4.1, 4.0], "rev-vdW-DF2": [4.1, 4.0, 3.8], "optB88-vdW": [4.1, 4.0, 3.8], "spread": [0.0, 0.1, 0.2]}}, "SiO₂": {"cell": "1.45 nm², 101 atoms before the gas, 1×1 k-points and 540 eV", "whole_molecule": {"held_by": "1 bond between its Mo and the face's O and 1 hydrogen bond between its Cl and the face's H", "shortest_distances_Å": {"its Mo to the face's O": 2.28, "its Cl to the face's H": 2.11}, "bader_charge_of_the_bound_molecule_e": -0.04, "binding_energy_eV": {"r²SCAN+rVV10": -1.08, "rev-vdW-DF2": -0.9, "optB88-vdW": -1.18, "HSE06-D3(BJ)": -1.15, "spread": "0.28 eV (26%)"}, "vibrations": "calculated", "desorption": {"log10_prefactor_per_second_at_400_C": 17.6, "log10_rate_constant_per_second": {"r²SCAN+rVV10": [8.3, 10.4, 11.7], "rev-vdW-DF2": [10.0, 11.7, 12.8], "optB88-vdW": [7.4, 9.7, 11.1], "HSE06-D3(BJ)": [7.6, 9.9, 11.3], "spread": [2.6, 2.0, 1.7]}}}, "fastest_reaction_by_r²SCAN+rVV10_at_400_C": {"equation": "O–H* + MoCl₅ → O–MoCl₄* + HCl", "doubts": ["Some of these results are doubtful; see the notes after them."], "sort": "exchange of its Cl with the face's O–H", "lengths_at_its_top_Å": {"O–H, parting": 1.83, "H–Cl, forming": 1.31, "Mo–O, forming": 1.96}, "barrier_eV": {"r²SCAN+rVV10": 0.66, "rev-vdW-DF2": 0.6, "optB88-vdW": 0.56, "HSE06-D3(BJ)": 0.64, "spread": "0.10 eV (15%)"}, "top_eV": {"r²SCAN+rVV10": -0.41, "rev-vdW-DF2": -0.31, "optB88-vdW": -0.62, "HSE06-D3(BJ)": -0.51, "spread": "0.31 eV (76%)"}, "reaction_energy_with_the_by_product_in_the_gas_eV": {"r²SCAN+rVV10": -0.2, "rev-vdW-DF2": -0.15, "optB88-vdW": -0.4, "HSE06-D3(BJ)": -0.35, "spread": "0.25 eV (125%)"}, "the_same_with_the_product_settled_to_a_lower_form_which_the_rates_do_not_use_eV": {"r²SCAN+rVV10": -0.67, "rev-vdW-DF2": -0.5, "optB88-vdW": -0.65, "HSE06-D3(BJ)": -0.72, "spread": "0.22 eV (33%)"}, "desorption_barrier_of_the_by_product_eV": {"r²SCAN+rVV10": 0.34, "rev-vdW-DF2": 0.31, "optB88-vdW": 0.4, "HSE06-D3(BJ)": 0.37, "spread": "0.09 eV (26%)"}, "vibrations": "calculated", "log10_prefactor_per_second_at_400_C": 13.3, "notes_on_the_results": {"doubts": ["Another proposed path, which might be lower, came to nothing in DFT."]}}, "log10_rate_of_the_fastest_reaction_per_site_per_second": {"r²SCAN+rVV10": [3.1, 2.3, 1.8], "rev-vdW-DF2": [2.2, 1.6, 1.2], "optB88-vdW": [4.1, 3.7, 3.1], "HSE06-D3(BJ)": [3.8, 3.0, 2.4], "spread": [1.9, 2.1, 1.9]}, "other_reactions": [{"equation": "MoCl₅ → MoCl₄* + Cl*", "no_result": "DFT followed it, but its top, its product or its rate was unsound, so its values are left out. As calculated it wasn't clearly faster than those that are given, though it might be."}]}}, "inhibitor_on_the_clean_surfaces": {"Ru(0001)": {"cell": "1.01 nm², 64 atoms before the gas, 3×3 k-points and 510 eV", "whole_molecule": {"held_by": "2 bonds between its N and the face's Ru", "shortest_distances_Å": {"its N to the face's Ru": 2.3}, "its_most_stretched_bond": "Si–N, by 4%", "bader_charge_of_the_bound_molecule_e": 0.05, "binding_energy_eV": {"r²SCAN+rVV10": -2.08, "rev-vdW-DF2": -1.63, "optB88-vdW": -1.66, "spread": "0.45 eV (22%)"}, "vibrations": "calculated", "desorption": {"log10_prefactor_per_second_at_400_C": 20.2, "log10_rate_constant_per_second": {"r²SCAN+rVV10": [1.0, 5.3, 8.0], "rev-vdW-DF2": [5.3, 8.7, 10.8], "optB88-vdW": [5.0, 8.5, 10.6], "spread": [4.3, 3.4, 2.8]}}}, "fastest_reaction_by_r²SCAN+rVV10_at_400_C": {"equation": "SiMe₂(NMe₂)₂ → C₆H₁₇N₂Si* + H*, by C–H scission", "doubts": ["Some of these results are doubtful; see the notes after them."], "sort": "scission of one of its C–H bonds", "lengths_at_its_top_Å": {"C–H, parting": 1.42}, "bader_charge_of_the_gas's_atoms_at_its_end_e": -0.55, "barrier_eV": {"r²SCAN+rVV10": 0.23, "rev-vdW-DF2": 0.26, "optB88-vdW": 0.39, "spread": "0.16 eV (70%)"}, "top_eV": {"r²SCAN+rVV10": -1.84, "rev-vdW-DF2": -1.37, "optB88-vdW": -1.27, "spread": "0.57 eV (31%)"}, "reaction_energy_eV": {"r²SCAN+rVV10": -2.75, "rev-vdW-DF2": -2.23, "optB88-vdW": -2.15, "spread": "0.60 eV (22%)"}, "vibrations": "calculated", "log10_prefactor_per_second_at_400_C": 12.3, "notes_on_the_results": {"doubts": ["By r²SCAN+rVV10 at 400 °C its H could return within a second, so its rate holds only if that H is carried off.", "Its reaction energy is that of a lower form of the product, to which no way was calculated."]}}, "log10_rate_of_the_fastest_reaction_per_site_per_second": {"r²SCAN+rVV10": [5.3, 5.2, 5.2], "rev-vdW-DF2": [5.3, 5.2, 5.1], "optB88-vdW": [5.3, 5.2, 4.9], "spread": [0.0, 0.0, 0.3]}, "other_reactions": [{"equation": "SiMe₂(NMe₂)₂ → SiMe₂(NMe₂)* + NMe₂*", "r²SCAN+rVV10": {"top_eV": -1.46, "reaction_energy_eV": -2.41}, "notes_on_the_results": {"doubts": ["At 400 °C its product mostly falls back."]}}]}, "SiO₂": {"cell": "1.45 nm², 101 atoms before the gas, 1×1 k-points and 540 eV", "whole_molecule": {"held_by": "2 hydrogen bonds between its N and the face's H", "shortest_distances_Å": {"its N to the face's H": 1.6}, "bader_charge_of_the_bound_molecule_e": 0.17, "binding_energy_eV": {"r²SCAN+rVV10": -1.3, "rev-vdW-DF2": -1.23, "optB88-vdW": -1.45, "HSE06-D3(BJ)": -1.28, "ωB97M-V": -1.21, "spread": "0.24 eV (18%)"}, "vibrations": "calculated", "desorption": {"log10_prefactor_per_second_at_400_C": 20.0, "log10_rate_constant_per_second": {"r²SCAN+rVV10": [8.5, 11.1, 12.7], "rev-vdW-DF2": [9.1, 11.5, 13.1], "optB88-vdW": [7.0, 9.9, 11.8], "HSE06-D3(BJ)": [8.6, 11.2, 12.8], "ωB97M-V": [9.3, 11.7, 13.2], "spread": [2.3, 1.8, 1.4]}}}, "fastest_reaction_by_r²SCAN+rVV10_at_400_C": {"equation": "O–H* + SiMe₂(NMe₂)₂ → O–SiMe₂(NMe₂)* + HNMe₂", "sort": "exchange of its NMe₂ with the face's O–H", "lengths_at_its_top_Å": {"O–H, parting": 1.95, "H–N, forming": 1.02, "Si–O, forming": 2.2}, "barrier_eV": {"r²SCAN+rVV10": 0.5, "rev-vdW-DF2": 0.55, "optB88-vdW": 0.45, "HSE06-D3(BJ)": 0.6, "ωB97M-V": 0.35, "spread": "0.25 eV (50%)"}, "top_eV": {"r²SCAN+rVV10": -0.8, "rev-vdW-DF2": -0.68, "optB88-vdW": -0.99, "HSE06-D3(BJ)": -0.69, "ωB97M-V": -0.86, "spread": "0.31 eV (39%)"}, "desorption_barrier_of_the_by_product_eV": {"r²SCAN+rVV10": 0.41, "rev-vdW-DF2": 0.37, "optB88-vdW": 0.54, "HSE06-D3(BJ)": 0.41, "ωB97M-V": 0.45, "spread": "0.17 eV (41%)"}, "vibrations": "calculated", "log10_prefactor_per_second_at_400_C": 11.3}, "log10_rate_of_the_fastest_reaction_per_site_per_second": {"r²SCAN+rVV10": [2.3, 1.0, 0.1], "rev-vdW-DF2": [1.2, 0.1, -0.6], "optB88-vdW": [4.1, 2.4, 1.3], "HSE06-D3(BJ)": [1.2, 0.1, -0.6], "ωB97M-V": [2.9, 1.4, 0.5], "spread": [2.9, 2.3, 1.9]}}}, "inhibitor_layers": {"Ru(0001)": {"form": "a layer of SiC₆H₁₇N₂ from SiMe₂(NMe₂)₂, held by C–Ru and N–Ru bonds (SiMe₂(NMe₂)₂ → SiC₆H₁₇N₂* + ½ H₂)", "molecules_in_the_cell": 3, "molecules_per_nm2": 1.9, "height_Å": 5.5, "bonds_to_the_face": {"C–Ru": {"for_each_molecule": 1.7, "mean_Å": 2.22}, "N–Ru": {"for_each_molecule": 1.3, "mean_Å": 2.29}}, "share_of_the_face_hidden_from_above": 0.93, "widest_opening_from_above_Å": 1.3, "widest_opening_with_one_missing_Å": 5.4, "energy_of_adding_the_first_eV": {"r²SCAN+rVV10": -2.2, "rev-vdW-DF2": -1.79, "optB88-vdW": -1.77, "spread": "0.43 eV (20%)"}, "loss_by_heat": {"equation": "C₆H₁₇N₂Si* → CH₂* + C₅H₁₅N₂Si*", "doubts": ["Only the scission of one of each molecule's Si–C bonds was searched. Its other bonds may part far sooner.", "Some of these results are doubtful; see the notes after them."], "top_eV": {"r²SCAN+rVV10": 0.22, "rev-vdW-DF2": 0.22, "optB88-vdW": 0.38, "spread": "0.16 eV (73%)"}, "reaction_energy_eV": {"r²SCAN+rVV10": -0.59, "rev-vdW-DF2": -0.53, "optB88-vdW": -0.32, "spread": "0.27 eV (46%)"}, "vibrations": "calculated and estimated", "log10_rate_of_crossing_its_top_per_molecule_per_second": {"r²SCAN+rVV10": [11.1, 11.5, 11.8], "rev-vdW-DF2": [11.2, 11.5, 11.8], "optB88-vdW": [9.6, 10.3, 10.8], "spread": [1.6, 1.2, 1.0]}, "notes_on_the_results": {"doubts": ["By r²SCAN+rVV10 at 400 °C its product mostly falls back, so its rate of crossing is an upper limit on its decomposing by this path.", "In C₆H₁₇N₂Si* → CH₂* + C₅H₁₅N₂Si* nothing was followed to the gas. Its products were reached by no joined path, and may still lie far above their lowest places. So the molecule may decompose nearly as fast as it crosses that top.", "Its reaction energy is that of a lower form of the product, to which no way was calculated."]}}, "loss_by_H₂": {"equation": "C₆H₁₇N₂Si* + H₂ → SiMe₂(NMe₂)₂ + H*", "doubts": ["Some of these results are doubtful; see the notes after them."], "top_eV": {"r²SCAN+rVV10": 0.23, "rev-vdW-DF2": 0.31, "optB88-vdW": 0.35, "spread": "0.12 eV (52%)"}, "reaction_energy_with_the_by_product_in_the_gas_eV": {"r²SCAN+rVV10": 0.63, "rev-vdW-DF2": 0.38, "optB88-vdW": 0.56, "spread": "0.25 eV (40%)"}, "vibrations": "calculated", "log10_rate_per_molecule_per_second": {"r²SCAN+rVV10": [1.6, 2.2, 2.7], "rev-vdW-DF2": [0.9, 1.7, 2.2], "optB88-vdW": [0.5, 1.3, 1.9], "spread": [1.1, 0.9, 0.8]}, "notes_on_the_results": {"doubts": ["The layer is crowded, in that its weakest molecule gains 1.4 eV less than a lone one in r²SCAN+rVV10. Any one molecule's loss can relieve that, so a fast loss may only thin the layer."]}}}, "SiO₂": {"form": "a layer of SiC₄H₁₂N from SiMe₂(NMe₂)₂, held by Si–O bonds, in place of some of the face's H (SiMe₂(NMe₂)₂ + H* → SiC₄H₁₂N* + C₂H₇N)", "molecules_in_the_cell": 3, "molecules_per_nm2": 2.1, "height_Å": 3.8, "bonds_to_the_face": {"Si–O": {"for_each_molecule": 1.0, "mean_Å": 1.68}}, "share_of_the_face_hidden_from_above": 0.74, "widest_opening_from_above_Å": 4.0, "widest_opening_with_one_missing_Å": 6.1, "face's_protons_left_in_the_cell": {"O–H": 3}, "energy_of_adding_the_first_eV": {"r²SCAN+rVV10": -1.47, "rev-vdW-DF2": -1.4, "optB88-vdW": -1.56, "HSE06-D3(BJ)": -1.49, "ωB97M-V": -1.41, "spread": "0.16 eV (11%)"}, "loss_by_heat": {"equation": "C₄H₁₂NOSi* + H* → C₄H₁₃NOSi", "doubts": ["Some of these results are doubtful; see the notes after them."], "top_eV": {"r²SCAN+rVV10": 2.06, "rev-vdW-DF2": 1.89, "optB88-vdW": 1.96, "HSE06-D3(BJ)": 2.03, "ωB97M-V": 2.03, "spread": "0.17 eV (8%)"}, "reaction_energy_with_the_by_product_in_the_gas_eV": {"r²SCAN+rVV10": 2.52, "rev-vdW-DF2": 2.26, "optB88-vdW": 2.59, "HSE06-D3(BJ)": 2.54, "ωB97M-V": 2.56, "spread": "0.33 eV (13%)"}, "vibrations": "calculated", "log10_rate_per_molecule_per_second": {"r²SCAN+rVV10": [-6.6, -2.2, 0.6], "rev-vdW-DF2": [-4.9, -0.9, 1.7], "optB88-vdW": [-5.7, -1.5, 1.2], "HSE06-D3(BJ)": [-6.3, -2.0, 0.8], "ωB97M-V": [-6.3, -1.9, 0.8], "spread": [1.7, 1.3, 1.1]}, "notes_on_the_results": {"doubts": ["Another proposed path, which might be lower, came to nothing in DFT.", "A path with a saddle 0.22 eV lower was passed over, for its poorer product or its other stages.", "The layer is crowded, in that its weakest molecule gains 0.5 eV less than a lone one in r²SCAN+rVV10. Any one molecule's loss can relieve that, so a fast loss may only thin the layer."]}}, "loss_by_H₂": {"equation": "C₄H₁₂NSi* + H₂ → C₄H₁₃NSi + H*", "doubts": ["Some of these results are doubtful; see the notes after them."], "top_eV": {"r²SCAN+rVV10": 2.58, "rev-vdW-DF2": 2.46, "optB88-vdW": 2.59, "HSE06-D3(BJ)": 2.54, "ωB97M-V": 2.76, "spread": "0.30 eV (12%)"}, "reaction_energy_with_the_by_product_in_the_gas_eV": {"r²SCAN+rVV10": 1.38, "rev-vdW-DF2": 1.21, "optB88-vdW": 1.52, "HSE06-D3(BJ)": 1.34, "ωB97M-V": 1.49, "spread": "0.31 eV (22%)"}, "vibrations": "calculated", "log10_rate_per_molecule_per_second": {"r²SCAN+rVV10": [-21.8, -16.1, -12.6], "rev-vdW-DF2": [-20.7, -15.3, -11.9], "optB88-vdW": [-21.9, -16.3, -12.7], "HSE06-D3(BJ)": [-21.4, -15.9, -12.3], "ωB97M-V": [-23.6, -17.5, -13.7], "spread": [2.9, 2.2, 1.8]}, "notes_on_the_results": {"doubts": ["The layer is crowded, in that its weakest molecule gains 0.5 eV less than a lone one in r²SCAN+rVV10. Any one molecule's loss can relieve that, so a fast loss may only thin the layer."]}}}}, "precursor_on_a_full_layer": {"Ru(0001)": {"note": "These take the layer as given, though r²SCAN+rVV10 doesn't show it to stay at 250 or 400 or 550 °C.", "cell": "1.57 nm², with 178 atoms in the slab and its layer, 2×2 k-points and a cutoff of 510 eV", "doubts": ["Some of these results are doubtful; see the notes after them."], "not_searched": ["No further reaction was searched, since in the learned potential the precursor reacts freely with the face itself."], "whole_molecule": {"held_by": "the charge that it has traded with the surface, with no bond or hydrogen bond, going by distances", "shortest_distances_Å": {"its Cl to an inhibitor's H": 2.51}, "height_of_its_Mo_above_the_undisturbed_layer's_highest_heavy_atom_Å": 1.0, "bader_charge_of_the_bound_molecule_e": -0.89, "binding_energy_eV": {"r²SCAN+rVV10": -2.35, "rev-vdW-DF2": -1.82, "optB88-vdW": -2.06, "spread": "0.53 eV (23%)"}, "vibrations": "estimated", "desorption": {"log10_prefactor_per_second_at_400_C": 16.8, "log10_rate_constant_per_second": {"r²SCAN+rVV10": [-4.4, 0.4, 3.3], "rev-vdW-DF2": [0.7, 4.3, 6.6], "optB88-vdW": [-1.7, 2.5, 5.1], "spread": [5.1, 3.9, 3.3]}}}, "fastest_reaction_by_r²SCAN+rVV10_at_400_C": {"equation": "MoCl₅ → MoCl₄* + Cl*", "doubts": ["Some of these results are doubtful; see the notes after them."], "sort": "scission of its Mo–Cl bond", "lengths_at_its_top_Å": {"Mo–Cl, parting": 3.14}, "barrier_eV": "Its top lies below the bound state that is given.", "top_eV": {"r²SCAN+rVV10": -4.65, "rev-vdW-DF2": -3.91, "optB88-vdW": -3.87, "spread": "0.78 eV (17%)"}, "reaction_energy_eV": {"r²SCAN+rVV10": -4.76, "rev-vdW-DF2": -4.02, "optB88-vdW": -3.97, "spread": "0.79 eV (17%)"}, "vibrations": "from the clean face and estimated", "notes_on_the_results": {"doubts": ["Its saddle wasn't followed down to the reactants and the products.", "The search moved inhibitors by up to 4.0 Å across the face, and the energies include that. No barrier to those moves was calculated, so the layer may block more than this shows."]}}, "log10_rate_of_the_fastest_reaction_per_site_per_second": {"r²SCAN+rVV10": [4.1, 4.1, 4.0], "rev-vdW-DF2": [4.1, 4.1, 4.0], "optB88-vdW": [4.1, 4.1, 4.0], "spread": [0.0, 0.0, 0.0]}, "notes_on_the_results": {"doubts": ["The bound precursor is partly or wholly an ion, with no bond to the face or the layer. Such ions repel, so this binding holds only for about one to a cell, and doesn't show that they would fill the sites. No hybrid checked that transfer of charge, which semilocal functionals tend to overstate."]}}, "SiO₂": {"note": "These take the layer as given, though r²SCAN+rVV10 doesn't show it to stay at 550 °C.", "cell": "1.45 nm², with 152 atoms in the slab and its layer, 1×1 k-points and a cutoff of 540 eV", "not_searched": ["The clean face's reaction MoCl₅ → MoCl₄* + Cl* wasn't searched here."], "whole_molecule": {"held_by": "bonding of its Mo to an inhibitor's N", "shortest_distances_Å": {"its Mo to an inhibitor's N": 2.49}, "height_of_its_Mo_above_the_undisturbed_layer's_highest_heavy_atom_Å": 2.3, "bader_charge_of_the_bound_molecule_e": -0.22, "binding_energy_eV": {"r²SCAN+rVV10": -0.99, "rev-vdW-DF2": -0.85, "optB88-vdW": -1.03, "HSE06-D3(BJ)": -0.94, "spread": "0.18 eV (18%)"}, "vibrations": "estimated", "desorption": {"log10_prefactor_per_second_at_400_C": 18.2, "log10_rate_constant_per_second": {"r²SCAN+rVV10": [8.9, 11.0, 12.3], "rev-vdW-DF2": [10.3, 12.1, 13.2], "optB88-vdW": [8.5, 10.7, 12.1], "HSE06-D3(BJ)": [9.5, 11.5, 12.7], "spread": [1.8, 1.4, 1.1]}}}, "fastest_reaction_by_r²SCAN+rVV10_at_400_C": {"equation": "O–H* + MoCl₅ → O–MoCl₄* + HCl", "sort": "exchange of its Cl with the face's O–H", "lengths_at_its_top_Å": {"O–H, parting": 1.29, "H–Cl, forming": 1.5, "Mo–O, forming": 1.99}, "barrier_eV": {"r²SCAN+rVV10": 1.15, "rev-vdW-DF2": 1.25, "optB88-vdW": 1.16, "HSE06-D3(BJ)": 1.3, "spread": "0.15 eV (13%)"}, "top_eV": {"r²SCAN+rVV10": 0.15, "rev-vdW-DF2": 0.4, "optB88-vdW": 0.13, "HSE06-D3(BJ)": 0.37, "spread": "0.27 eV (180%)"}, "desorption_barrier_of_the_by_product_eV": "The products lie under 0.1 eV higher apart than where the path ended, which may be a strained state.", "vibrations": "calculated and from the clean face and estimated", "log10_prefactor_per_second_at_400_C": 13.2}, "log10_rate_of_the_fastest_reaction_per_site_per_second": {"r²SCAN+rVV10": [-2.7, -2.4, -2.1], "rev-vdW-DF2": [-5.0, -4.2, -3.6], "optB88-vdW": [-2.4, -2.2, -2.0], "HSE06-D3(BJ)": [-4.7, -3.9, -3.4], "spread": [2.6, 2.0, 1.6]}, "other_reactions": [{"equation": "O–[C₄H₁₂NSi]* + MoCl₅ → O–MoCl₄* + [C₄H₁₂NSi]Cl, where the inhibitor's group is in square brackets", "r²SCAN+rVV10": {"top_eV": 1.5}}]}}, "precursor_on_a_layer_with_one_molecule_missing": {"Ru(0001)": {"note": "These take the layer as given, though r²SCAN+rVV10 doesn't show it to stay at 250 or 400 or 550 °C.", "cell": "1.57 nm², with 152 atoms in the slab and its layer, 2×2 k-points and a cutoff of 510 eV", "not_searched": ["No further reaction was searched, since in the learned potential the precursor reacts freely with the face itself."], "whole_molecule": {"held_by": "bonding of its Mo to the face's Ru and bonding of its Cl to the face's Ru", "shortest_distances_Å": {"its Cl to the face's Ru": 2.44, "its Mo to the face's Ru": 2.42}, "height_of_its_Mo_above_the_undisturbed_layer's_highest_heavy_atom_Å": -2.6, "bader_charge_of_the_bound_molecule_e": -1.44, "binding_energy_eV": {"r²SCAN+rVV10": -6.2, "rev-vdW-DF2": -5.36, "optB88-vdW": -5.28, "spread": "0.92 eV (15%)"}, "vibrations": "estimated", "desorption": {"log10_prefactor_per_second_at_400_C": 18.6, "log10_rate_constant_per_second": {"r²SCAN+rVV10": [-40.3, -27.2, -18.8], "rev-vdW-DF2": [-32.2, -20.9, -13.7], "optB88-vdW": [-31.5, -20.3, -13.2], "spread": [8.8, 6.9, 5.6]}}}, "fastest_reaction_by_r²SCAN+rVV10_at_400_C": {"equation": "MoCl₅ → MoCl₄* + Cl*", "doubts": ["Some of these results are doubtful; see the notes after them."], "sort": "scission of its Mo–Cl bond", "lengths_at_its_top_Å": {"Mo–Cl, parting": 3.05}, "barrier_eV": {"r²SCAN+rVV10": 0.11, "rev-vdW-DF2": 0.11, "optB88-vdW": 0.07, "spread": "0.04 eV (36%)"}, "top_eV": {"r²SCAN+rVV10": -6.08, "rev-vdW-DF2": -5.25, "optB88-vdW": -5.21, "spread": "0.87 eV (14%)"}, "reaction_energy_eV": {"r²SCAN+rVV10": -6.44, "rev-vdW-DF2": -5.57, "optB88-vdW": -5.55, "spread": "0.89 eV (14%)"}, "vibrations": "from the clean face and estimated", "log10_prefactor_per_second_at_400_C": 13.2, "notes_on_the_results": {"doubts": ["By r²SCAN+rVV10 at 400 °C its product mostly falls back, so its rate rests on the assumed further step, and would be higher if that is quicker, as when its parts move apart on the metal or one of them desorbs."]}}, "log10_rate_of_the_fastest_reaction_per_site_per_second": {"r²SCAN+rVV10": [2.4, 2.0, 1.8], "rev-vdW-DF2": [2.1, 1.8, 1.6], "optB88-vdW": [2.7, 2.2, 2.0], "spread": [0.6, 0.4, 0.4]}}, "SiO₂": {"note": "These take the layer as given, though r²SCAN+rVV10 doesn't show it to stay at 550 °C.", "cell": "1.45 nm², with 135 atoms in the slab and its layer, 1×1 k-points and a cutoff of 540 eV", "not_searched": ["The clean face's reaction MoCl₅ → MoCl₄* + Cl* wasn't searched here."], "whole_molecule": {"held_by": "bonding of its Mo to an inhibitor's N", "shortest_distances_Å": {"its Mo to an inhibitor's N": 2.46}, "height_of_its_Mo_above_the_undisturbed_layer's_highest_heavy_atom_Å": 1.6, "bader_charge_of_the_bound_molecule_e": -0.17, "binding_energy_eV": {"r²SCAN+rVV10": -0.81, "rev-vdW-DF2": -0.68, "optB88-vdW": -0.85, "HSE06-D3(BJ)": -0.83, "spread": "0.17 eV (21%)"}, "vibrations": "estimated", "desorption": {"log10_prefactor_per_second_at_400_C": 17.6, "log10_rate_constant_per_second": {"r²SCAN+rVV10": [10.1, 11.8, 12.8], "rev-vdW-DF2": [11.3, 12.8, "at once"], "optB88-vdW": [9.7, 11.5, 12.6], "HSE06-D3(BJ)": [9.9, 11.7, 12.7], "spread": [1.6, 1.3, null]}}}, "fastest_reaction_by_r²SCAN+rVV10_at_400_C": {"equation": "O–H* + MoCl₅ → O–MoCl₄* + HCl", "sort": "exchange of its Cl with the face's O–H", "lengths_at_its_top_Å": {"O–H, parting": 1.42, "H–Cl, forming": 1.41, "Mo–O, forming": 2.04}, "barrier_eV": {"r²SCAN+rVV10": 0.82, "rev-vdW-DF2": 0.91, "optB88-vdW": 0.79, "HSE06-D3(BJ)": 0.88, "spread": "0.12 eV (15%)"}, "top_eV": {"r²SCAN+rVV10": 0.01, "rev-vdW-DF2": 0.23, "optB88-vdW": -0.06, "HSE06-D3(BJ)": 0.06, "spread": "0.29 eV"}, "reaction_energy_with_the_by_product_in_the_gas_eV": {"r²SCAN+rVV10": -0.09, "rev-vdW-DF2": 0.03, "optB88-vdW": -0.21, "HSE06-D3(BJ)": -0.17, "spread": "0.24 eV"}, "desorption_barrier_of_the_by_product_eV": {"r²SCAN+rVV10": 0.32, "rev-vdW-DF2": 0.3, "optB88-vdW": 0.38, "HSE06-D3(BJ)": 0.34, "spread": "0.08 eV (25%)"}, "vibrations": "calculated and from the clean face and estimated", "log10_prefactor_per_second_at_400_C": 13.2, "notes_on_the_results": {"doubts": ["The search met a form of the layer that lies 0.30 eV below the one that it was given, and its energies count from that."]}}, "log10_rate_of_the_fastest_reaction_per_site_per_second": {"r²SCAN+rVV10": [-0.7, -0.7, -0.6], "rev-vdW-DF2": [-2.8, -2.3, -2.0], "optB88-vdW": [0.1, -0.1, -0.2], "HSE06-D3(BJ)": [-1.1, -1.0, -0.9], "spread": [2.9, 2.2, 1.8]}, "other_reactions": [{"equation": "O–[C₄H₁₂NSi]* + MoCl₅ → O–MoCl₄* + [C₄H₁₂NSi]Cl, where the inhibitor's group is in square brackets", "r²SCAN+rVV10": {"top_eV": 1.42, "reaction_energy_with_the_by_product_in_the_gas_eV": 0.13}, "notes_on_the_results": {"doubts": ["The search met a form of the layer that lies 0.30 eV below the one that it was given, and its energies count from that."]}}], "notes_on_the_results": {"doubts": ["The search met a form of the layer that lies 0.30 eV below the one that it was given, and its energies count from that.", "The precursor binds less strongly here than on the full layer. That layer's pose was tried here too, less the missing molecule, and did worse than there."]}}}, "comparison": {"about": "These are calculated steps on ideal slabs, and no forecast of whether or where a film grows, even where the methods agree. A rule that we built on such steps called 22 of 50 published cases of selective deposition rightly (44%), where always saying “no selectivity” gets 25. What follows comes from the same states as the rates above. The precursor's uptake is how often an empty site gains it for at least a second. Where the bound molecule stays that long, every collision is assumed to count, less any that a calculated saddle before that state turns back. Otherwise it's the collisions times the chance of its likeliest reaction that leaves its central atom there. It has a range where a product can fall back or carry that atom off, or where the whole molecule, if it ignored its neighbours, would fill most sites but leaves within a second, as the further step that uses that state up takes a second or no time. Where r²SCAN+rVV10 has a by-product leave within that second, its calculated exit is the further step, and gives no range. By our own criterion the inhibitor stays where a lone molecule takes the layer's form within 100 s at 100 Pa, and then can't return to the gas within a second. A form that loses an H to a metal, or an acidic one to a bare metallic nitride's N or a metal's adsorbed O (whose hop to the metal is assumed), stays instead unless it's over 0.2 eV uphill in free energy, with that H adsorbed or gone as H₂ at 0.1 Pa, and always where we lack the H's energy. The layer is then taken to be complete, unless heat removes one of its molecules, or takes one over the top of a scission on a metal (other than a β hydrogen's), within a second, which may only thin it, and the precursor then has no rate. Nor has it where a form that wouldn't last crosses such a top, or loses one of two fragments other than H, sooner than it returns to the gas. Otherwise, where no form stays the surface is taken to be clean, though a few molecules may still break there, and where only another form does, whose layer wasn't calculated, the precursor has no rate. A layer is full by our own cut-off on what a further molecule gains, and a missing molecule's site is as it was before the inhibitor came. Further bonds, cross-links and reactions of a molecule's leftover ligands are left out, and only a few sorts of loss were searched. A form that has given off a by-product is assumed not to return, though on a hydroxylated oxide it might, by taking a neighbouring OH's proton.", "the_inhibitor's_fate": {"Ru(0001)": {"note": "These leave out a possible way of decomposing, which wasn't searched.", "r²SCAN+rVV10": ["thins or decomposes", "thins or decomposes", "thins or decomposes"], "rev-vdW-DF2": ["thins or decomposes", "thins or decomposes", "thins or decomposes"], "optB88-vdW": ["thins or decomposes", "thins or decomposes", "thins or decomposes"]}, "SiO₂": {"r²SCAN+rVV10": ["stays", "stays", "thins or decomposes"], "rev-vdW-DF2": ["stays", "stays", "thins or decomposes"], "optB88-vdW": ["stays", "stays", "thins or decomposes"], "HSE06-D3(BJ)": ["stays", "stays", "thins or decomposes"], "ωB97M-V": ["stays", "stays", "thins or decomposes"]}}, "log10_of_the_precursor's_uptake_on_Ru(0001)_over_that_on_SiO₂": {"without the inhibitor": {"r²SCAN+rVV10": [1.0, 1.8, 2.2], "rev-vdW-DF2": [2.0, 2.5, 2.8], "optB88-vdW": [0.0, 0.4, 1.0], "spread": [2.0, 2.1, 1.8]}}, "at_400_C": {"the inhibitor": "By r²SCAN+rVV10, on Ru(0001) the inhibitor thins or decomposes, and on SiO₂ it stays. On Ru(0001) the layer's form lasts only if the H that it loses is carried off. On Ru(0001) heat breaks up a better-held molecule of the layer in very roughly 10^-12 s (C₆H₁₇N₂Si* → CH₂* + C₅H₁₅N₂Si*, -0.6 eV), though its fragments may rejoin. What that leaves can differ from the calculated gap. On Ru(0001) H₂ removes a better-held molecule of the layer in about 10^-2 s (C₆H₁₇N₂Si* + H₂ → SiMe₂(NMe₂)₂ + H*, +0.6 eV), which may only thin it, as it's crowded. What that leaves can differ from the calculated gap. On SiO₂ heat removes a better-held molecule of the layer in very roughly 10^2 s (C₄H₁₂NOSi* + H* → C₄H₁₃NOSi, +2.5 eV), which may only thin it, as it's crowded. What that leaves can differ from the calculated gap. On SiO₂ one more molecule would still lower the free energy, by up to 0.5 eV, so a real layer may be denser, and may block better. On SiO₂ each of its molecules keeps a reactive group on its Si, whose further reactions are left out.", "without the inhibitor": "By r²SCAN+rVV10, on Ru(0001) the precursor binds by 6.0 eV and stays, and is assumed to be taken up at every collision, which is an upper limit, as any barrier on its way in is left out. On SiO₂ the precursor is taken up by reacting (O–H* + MoCl₅ → O–MoCl₄* + HCl), at about 10^2 s⁻¹. On SiO₂ that reaction may have an easier way than the one that is given, so the rate may be too low. Its calculated uptake is at least tenfold faster on Ru(0001) by r²SCAN+rVV10 and rev-vdW-DF2, but within tenfold on the two by optB88-vdW. It's over 1 s⁻¹ on both by all 3 methods."}}, "run_times": {"about": "Measured hours of all the calculations that this pair draws on, most of which other records share. A card is a GPU.", "programs": ["dft", "dft", "PET-MAD-S 1.6.0", "simple-dftd3 1.7"], "r²SCAN+rVV10": {"core_hours": 1637.07}, "rev-vdW-DF2": {"core_hours": 166.56}, "optB88-vdW": {"core_hours": 169.81}, "HSE06-D3(BJ)": {"core_hours": 14.32, "card_hours": 0.23}, "ωB97M-V": {"core_hours": 26.1, "card_hours": 0.1}, "searches, and other runs": {"core_hours": 547.6, "card_hours": 0.18}}}